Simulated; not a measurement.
{"formula": "SrZrO3", "space_group": "Pnma", "property": "point defect", "of": {"defect": "Nb on Zr's site"}, "method": {"name": "r²SCAN supercell at one k-point, searched from several starting structures in PBEsol, relaxed in VASP, given its energies by single points in our DFT code, corrected for its size, and set against HSE06's band edges, with VASP's changes of energy in a larger supercell of 200 atoms", "program": "VASP 6.6.1 for the supercells' structures, with our DFT code for their energies, our DFT code for the band edges and the permittivity, and pydefect 0.10.1 for the correction", "known_error": "Twenty donors' levels were 0.15 eV from measured ones on average, but the seven deeper than 0.1 eV were 0.4 off and the worst 1.4; formation energies were 0.5 eV off for Schottky and Frenkel pairs, nearly all in halides, and a like calculation of neutral oxygen vacancies was 0.8 eV off; those tests had no larger supercell. All those tests but the oxygen vacancies' had VASP's energies for the supercells, and not our DFT code's. The cells weren't relaxed again in our DFT code, which would usually change the energies only slightly. A capture's relaxation and emission peak are more sensitive to that."}, "notes": ["Charges from +1 to −3 were calculated, in a supercell of 80 atoms whose images lie 11.6 Å apart. There, at one mean-value k-point, away from Γ, VASP relaxed 26 defect structures with PBEsol, and then, with r²SCAN, the best at each charge that the defect held. A relaxation stops, often at its first step in the second functional, once it is predicted to gain under 4 meV more in the first or 8 meV in the second, and that gain is counted. One that runs out of steps may have up to 50 meV left. The size correction (after Kumagai and Oba) uses a static permittivity of 33 to 38 by axis.", "The remaining notes are on the crystal's structure and ground state.", "The gap in r²SCAN is typically 20 to 30% too narrow, by our tests."], "caution": "Some of these results are doubtful; see the notes after them.", "structure": {"cell": {"a": 5.839, "b": 8.209, "c": 5.794}, "sites": [["Sr", "4c", 0.0303, 0.25, 0.4933], ["Zr", "4a", 0, 0, 0], ["O", "4c", 0.4814, 0.25, 0.5744], ["O", "8d", 0.2147, 0.5393, 0.7145]], "relaxed_in": "r²SCAN", "starting_structure": "a measured one from the Crystallography Open Database"}, "values": {"host_band_gap_eV": 5.31, "stable_charges": [1, 0, -1, -2], "further_charges_may_be_stable": true, "transition_levels": [{"charges": "+1/0", "above_valence_band_eV": 4.51, "below_conduction_band_eV": 0.8}, {"charges": "0/-1", "above_valence_band_eV": 4.79, "below_conduction_band_eV": 0.52}, {"charges": "-1/-2", "above_valence_band_eV": 5.1, "below_conduction_band_eV": 0.21}], "formation_energy_with_fermi_level_at_valence_band_top_eV": {"+1": -4.04, "0": 0.47, "-1": 5.26, "-2": 10.37}, "formation_energy_with_fermi_level_in_mid_gap_eV": -1.38, "growth_for_these_energies": {"favours_the_defect": "most", "chemical_potentials_from_elements_at_0_K_eV": {"Nb": -0.12, "Zr": -2.6}, "in_equilibrium_with": ["solid SrNbO₃ from the Materials Project"]}, "unpaired_electrons": {"+1": 0, "0": 1, "-1": 2, "-2": 3}, "capture_of_a_carrier": {"charge_before": 0, "captures": "hole", "zero_phonon_line_eV": 4.51, "relaxation_energy_eV": 0.97, "mean_phonon_energy_meV": 84, "huang_rhys_factor": null, "classical_barrier_to_nonradiative_capture_eV": null, "emission_peak_if_radiative_eV": 3.55, "emission_width_at_300_K_eV": 0.7}}, "ground_state": {"method": "r²SCAN", "program": "our DFT code", "energy_above_hull_meV_per_atom": 0, "magnetic_order": "none"}, "notes_on_the_results": {"notes": ["Aligned by the mean electrostatic potential, HSE06's valence-band top lies 0.74 eV below r²SCAN's, and its conduction-band bottom 0.29 eV above r²SCAN's, whose gap is 4.28 eV with the supercell's settings. Unless it is said below, a deep level stays put while those edges move, so its depth changes by that edge's shift.", "The formation energies and levels are from single points in our DFT code with r²SCAN, at the same k-point, on the structures that VASP relaxed: the perfect cell's and the defect's at charges of +1, 0, −1, −2 and −3. The elements' energies are our DFT code's too, as the chemical potentials are. The structures, the spins, the orbitals that decide which states count, the changes in the larger supercell and the relaxation that follows a capture are VASP's. So are r²SCAN's own gap and band edges above, and the energy by which the perfect crystal traps a carrier, which therefore compares only roughly with the energies here.", "With r²SCAN, VASP also relaxed the states that are stable or nearly so in a larger supercell, of 200 atoms whose images lie 15.4 Å apart, and corrected them likewise. That changed their energies by −0.01 eV at +1, 0.00 eV at 0, +0.02 eV at −1 and −0.06 eV at −2. The results include those changes, while the structures, the relaxation that follows a capture and any other state's energy are the first cell's. Counting from the valence-band top, the first cell alone gave (+1/0) at 4.51 eV; (0/−1) at 4.77 eV; (−1/−2) at 5.18 eV.", "At a charge of +1, it has 6 O at 2.02 Å, where Zr had 6 O at 2.10 Å. At a charge of 0, with one unpaired electron and 84% of the atoms' spin on one Nb, it has 6 O at 2.08 Å, where Zr had 6 O at 2.10 Å. At a charge of −1, with two unpaired electrons and 79% of the atoms' spin on one Nb, it has 6 O at 2.11 to 2.14 Å, where Zr had 6 O at 2.10 Å. At a charge of −2, with three unpaired electrons and 69% of the atoms' spin on one Nb, it has 6 O at 2.13 to 2.16 Å, where Zr had 6 O at 2.10 Å.", "At a charge of 0 the defect can capture a hole from the valence-band top, which frees 4.51 eV. The atoms then move, by 1.5 amu^½ Å in mass-weighted distance, and give 0.97 eV to phonons, so the emission peaks at 3.55 eV. Of that relaxation, 0.40 eV is the correction for the cell's size, mostly for the ions' polarisation beyond it. The motion and its forces are only those within the cell. By the forces that set off that motion, the phonons' mean energy is 84 meV. That makes the band 0.67 eV wide at half its height in the cold, and 0.70 eV at 300 K. The classical barrier to capture and the Huang–Rhys factor are too sensitive to the small forces that were left on the initial structure to be given. Any error in HSE06's gap passes into these energies. Stiff modes rule the phonons' mean energy, so a Huang–Rhys factor made from it would be a lower bound. This isn't the light of a transition within Nb's own d or f shells, which wasn't calculated. The hole is taken from its band's edge, though by this method it first traps itself in this crystal, by 0.58 eV, which would lower the zero-phonon line by as much. In our tests in GaN, this method's emission peaks were 0.15 to 0.9 eV too low.", "Where Nb has a partly filled d or f shell, its levels are less sure, since r²SCAN misplaces such a shell. At a charge of −3 a state with two unpaired electrons lay lowest in PBEsol, but had some of its charge in a band. So the one that was kept, with no unpaired electrons, may be an excited state, and that charge more stable than it seems. That near the conduction-band bottom, and at so high a charge, (−1/−2) may not lie in the gap at all, given the error of the correction for the cell's size.", "These numbers aren't settled, and are only for information. With the Fermi level at the valence-band top, the formation energy came out at 16.34 eV at a charge of −3.", "O₂ is taken as no richer than at 1000 K and 1 bar, and all else is at 0 K. With the Fermi level less than 4.04 eV above the valence-band top, or less than 0.13 eV below the conduction-band bottom, its energy is below zero, so it would form until it had pushed the Fermi level back.", "The level (−1/−2) lies inside r²SCAN's own conduction band, and would leave the gap if it moved with that edge to HSE06's. Each charge's spin was chosen at a k-point that splits degenerate levels, and in PBEsol unless another came close there, so a higher one may be the true one. Only the nearest neighbours are listed, so longer bonds may be left out. HSE06 often makes so wide a gap too narrow, by a few tenths of an eV or, in the widest, by over 2 eV, so levels may lie further from one edge or both than is given, and one just inside the true gap may be missed. The edges' error also passes into the formation energies of charged states, and of those with a shallow or localised carrier."]}, "run_times": {"this_property": ["Our DFT code, r²SCAN single point, 7 runs: from 6 s (20 atoms, 36 k-points) to 90 s (80 atoms, 1 k-point, spin-polarised, charged cell) on 4 vCPUs (Intel Xeon), summing to 6.1 min.", "Our DFT code, HSE06 single point with band energies (20 atoms, 24 k-points, bands at 7 k-points): 3.4 min on 16 vCPUs (Intel Xeon).", "Our DFT code, r²SCAN single point with band energies (20 atoms, 64 k-points, bands at 4 k-points): 8 s on 4 vCPUs (AMD EPYC 9R45).", "Our DFT code, r²SCAN DFPT Γ-point phonons, permittivity and Born charges with their ground state (20 atoms, 36 k-points, further k-points of its own for the field's response): 36 s on 16 vCPUs (Intel Xeon).", "pydefect, finite-size charge corrections, 34 runs: 2 to 3 s each on 4 vCPUs, summing to 77 s.", "Its runs, timed or not, include those on the perfect crystal, and any on an element, but not those behind its hull of competing phases."]}}